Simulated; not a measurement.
{"formula": "VMoPd3", "space_group": "C2/m", "property": "altermagnetism and spin splitting", "method": {"name": "r²SCAN", "program": "dft", "known_error": "Its classing of a given order agreed with a second analysis for all 137 antiferromagnets in our tests, so it is as sure as the calculated order and structure."}, "notes": ["In the calculated order, spins are parallel out to 2.82 Å, and opposed in all of the V–V pairs at 3.83 Å and in half at 4.75 Å. The real crystal's pattern can be another.", "The remaining notes are on the crystal's structure and ground state.", "r²SCAN can give a metal moments that are too large, or that the real one lacks, and can choose the wrong order."], "structure": {"cell": {"a": 14.177, "b": 3.835, "c": 5.563, "beta": 102.27}, "sites": [["V", "4i", 0.1019, 0, 0.0475], ["Mo", "4i", 0.2976, 0, 0.6324], ["Pd", "4i", 0.1022, 0, 0.5519], ["Pd", "4i", 0.2994, 0, 0.1431], ["Pd", "4i", 0.4969, 0, 0.7584]], "relaxed_in": "r²SCAN", "starting_structure": "a calculated one from the Alexandria database"}, "values": {"is_altermagnet": false, "largest_spin_moment_within_a_sphere_μB": 1.72}, "ground_state": {"method": "r²SCAN", "program": "dft", "energy_above_hull_meV_per_atom": 100, "magnetic_order": "antiferromagnetic"}, "notes_on_the_results": {"notes": ["It isn't an altermagnet, since a translation takes one spin's atoms to the other's, which makes the two spins' bands the same at every k-point. None of the orders that were searched is one."]}}